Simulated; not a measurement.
{"formula": "ZrTiPt", "space_group": "Amm2", "property": "magnetic ground state among collinear orders", "method": {"name": "r²SCAN", "program": "dft", "known_error": "On metals with no moment on V to Ni or in an f shell in our tests, it told rightly whether a magnet has a net moment or is an antiferromagnet in 4 of 7, gave moments to 7 of 18 that have no magnetic order, and made weak magnets' moments several times too large. Its competing phases and elements may have used any of our builds. Put on one zero, their energies agreed within 0.13 meV per atom in nine of ten, but about one magnetic run in fifty ended in another state."}, "notes": ["The moments are spins alone, and a site's is that within a sphere whose radius is about 0.4 of its atom's shortest bond.", "A label such as Zr1 counts that element's sites, in the structure's order.", "The values with spin–orbit coupling rest on a further run, with no atom moved and the spins started along c. All the others leave it out."], "caution": "Some of these results are doubtful; see the notes after them.", "values": {"magnetic_order": "antiferromagnetic", "kind_of_order_is_decided_in_this_method": false, "net_moment_μB_per_formula_unit": 0.0, "site_moments_μB": {"Zr1": [0.06, -0.06], "Zr2": [0.08, -0.08], "Ti1": [0.31, -0.31], "Ti3": [0.2, -0.2]}, "with_spin_orbit": {"sizes_of_spin_moments_μB": {"Ti": {"from": 0.0, "to": 0.3}}}, "without_it_on_the_same_k_points": {"sizes_of_spin_moments_μB": {"Ti": {"from": 0.0, "to": 0.31}}}, "list_of_orders": [{"order": "the ground state's order (spins opposed in all of the Ti1–Ti1 pairs at 8.66 Å)", "energy_meV_per_magnetic_atom": -1.0}, {"order": "parallel spins", "energy_meV_per_magnetic_atom": 0}, {"order": "no moments", "energy_meV_per_magnetic_atom": 5.0}]}, "structure": {"cell": {"a": 8.66, "b": 5.443, "c": 9.191}, "sites": [["Zr", "4c", 0.2001, 0, 0], ["Zr", "4c", 0.3129, 0, 0.3339], ["Ti", "2a", 0, 0, 0.4876], ["Ti", "2b", 0.5, 0, 0.8052], ["Ti", "4d", 0, 0.2451, 0.2493], ["Pt", "4c", 0.2402, 0, 0.6625], ["Pt", "4e", 0.5, 0.2449, 0.0524]], "relaxed_in": "r²SCAN", "starting_structure": "a calculated one from the Alexandria database"}, "ground_state": {"method": "r²SCAN", "program": "dft", "energy_above_hull_meV_per_atom": 112}, "notes_on_the_results": {"notes": ["By their coarse meshes of k-points, the list's energies can be several meV off.", "The magnetic order is undecided, since the lowest states are too close to rank with confidence. The values are for one of them. Spins are parallel out to 8.22 Å, and opposed in all of the Ti1–Ti1 pairs at 8.66 Å and in all of the Ti3–Ti3 pairs at 8.66 Å. The spins form alternating (100) layers, 8.7 Å apart. DFT often gives a metal weak moments that the real one lacks, so this one's may not be real.", "This is the lowest state found from ten collinear starts. The list's distances and energies, per magnetic atom, are from rougher runs with fewer k-points, on the structure relaxed from parallel spins. With the full k-points, and relaxed only where that promised a gain, this state lies 0.9 meV per magnetic atom below parallel spins. Relaxing this order promised next to no gain, so its structure is the one to which the parallel start relaxed. The atoms that count as magnetic here are 3/4 of the Ti."]}}